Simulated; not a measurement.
{"formula": "C32H28N4NiO8", "space_group": "P-1", "property": "band gap", "method": {"name": "HSE06, without phonons or spin–orbit coupling", "program": "dft", "known_error": "In our tests on 44 magnetic insulators of 3d metals, HSE06 missed the measured gap, mostly an edge of absorption, by 0.7 eV on average, and was usually too wide."}, "notes": ["Excitations within a partly filled d shell can absorb light far below this gap.", "Coordinates of k are in the reciprocal axes of the conventional cell.", "The remaining notes are on the crystal's structure and ground state.", "r²SCAN+rVV10 can choose the wrong magnetic order, or give one to a crystal that really has none."], "caution": "The crystal's structure or ground state is in some doubt; see the notes after the results.", "structure": {"cell": {"a": 7.457, "b": 10.567, "c": 10.661, "alpha": 61.64, "beta": 88.8, "gamma": 74.69}, "sites": [["N", "2i", 0.0626, 0.697, 0.6409], ["N", "2i", 0.1126, 0.1697, 0.8667], ["H", "2i", 0.0817, 0.3781, 0.4606], ["H", "2i", 0.0641, 0.7163, 0.7264], ["H", "2i", 0.139, 0.664, 0.2084], ["H", "2i", 0.0755, 0.9441, 0.6506], ["H", "2i", 0.1561, 0.3977, 0.2953], ["H", "2i", 0.1711, 0.8852, 0.2617], ["H", "2i", 0.1807, 0.4695, 0.0111], ["H", "2i", 0.1244, 0.0632, 0.1654], ["H", "2i", 0.2525, 0.1105, 0.6471], ["H", "2i", 0.3545, 0.4822, 0.6834], ["H", "2i", 0.3742, 0.0175, 0.9306], ["H", "2i", 0.4587, 0.2504, 0.0729], ["H", "2i", 0.4713, 0.7922, 0.4185], ["H", "2i", 0.4574, 0.7882, 0.1839], ["Ni", "1a", 0, 0, 0], ["C", "2i", 0.0332, 0.4086, 0.351], ["C", "2i", 0.0118, 0.3138, 0.7936], ["C", "2i", 0.0913, 0.431, 0.7252], ["C", "2i", 0.1588, 0.7574, 0.5307], ["C", "2i", 0.1773, 0.7543, 0.9336], ["C", "2i", 0.2036, 0.9464, 0.6012], ["C", "2i", 0.2649, 0.8562, 0.5355], ["C", "2i", 0.2856, 0.3947, 0.7325], ["C", "2i", 0.2995, 0.1359, 0.8717], ["C", "2i", 0.3023, 0.0396, 0.5989], ["C", "2i", 0.3207, 0.4825, 0.0063], ["C", "2i", 0.3442, 0.6233, 0.9654], ["C", "2i", 0.3911, 0.245, 0.806], ["C", "2i", 0.4258, 0.8608, 0.4696], ["C", "2i", 0.4684, 0.0459, 0.5329], ["C", "2i", 0.4757, 0.3599, 0.0409], ["O", "2i", 0.0247, 0.7616, 0.8775], ["O", "2i", 0.1804, 0.9664, 0.1668], ["O", "2i", 0.1626, 0.731, 0.4285], ["O", "2i", 0.2023, 0.8481, 0.9681]], "relaxed_in": "r²SCAN+rVV10", "starting_structure": "a measured one from the Crystallography Open Database"}, "values": {"band_gap_eV": 3.6, "gap_type": "direct", "valence_top_at": "zone-boundary point k = (0, 0, 0.5)", "conduction_bottom_at": "zone-boundary point k = (0, 0, 0.5)", "least_direct_gap_eV": 3.6}, "ground_state": {"method": "r²SCAN+rVV10", "program": "dft", "energy_above_hull_meV_per_atom": 162, "band_gap_eV": 2.16, "magnetic_order": "ferromagnetic", "kind_of_order_is_decided_in_this_method": false}, "notes_on_the_results": {"notes": ["Both edges belong to the majority spin.", "The remaining notes are on the crystal's structure and ground state.", "Its volume ends 6% smaller than in the measured structure from which it began. The calculation leaves out thermal and zero-point expansion.", "The magnetic order is undecided, since the lowest states are too close to rank with confidence. The spins lie 7.5 Å or more apart and hardly couple, so they would be paramagnetic at all but the lowest temperatures."]}, "run_times": {"this_property": ["HSE06 single point with band energies (73 atoms, 12 k-points, bands at 6 k-points, spin-polarised): 2.0 min on 32 vCPUs (Intel Xeon)."]}}